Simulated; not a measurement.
{"property": "XPS core-level shifts at a defect", "host": "monoclinic HfO₂", "formula": "HfO2", "space_group": "P2_1/c", "defect": "Ba on a site of Hf next to an interstitial Cu", "symbol": "Ba_Hf–Cu_i(-1)", "charge": -1, "series": ["Core-level shifts of Ba in monoclinic HfO₂", "Core-level shifts of Cu in monoclinic HfO₂", "Core-level shifts of the host's atoms around a guest on a site of Hf next to an interstitial Cu in monoclinic HfO₂"], "method": "Every value is calculated by DFT, and not measured, in the plane-wave PAW program VASP 6.6.1. The cell has 144 sites, on a lattice from r²SCAN in our DFT code, with one mean-value k-point, a cutoff of 410 eV, a finer grid for the density than usual and the PAW files Ba_sv, Cu, Hf_sv_GW and O. The start is the lowest state of this charge in an earlier search of many sites, shapes and spins, in r²SCAN and HSE06. Its relaxation is in the meta-GGA r²SCAN, as a closed shell. That state's bonds, charges and core levels are used to choose at most three atoms, within 5.5 Å of the defect. On that structure, r²SCAN, the screened hybrid HSE06 and the GGA PBEsol give each one's binding energy as the difference of two total energies (ΔSCF), without and with a whole core hole. Its electron leaves the cell, the valence electrons relax, and the atoms and the other core electrons are held. The hole has no spin, and there is no spin–orbit coupling. Such an energy holds a constant of the PAW file, so only its shift is given, from a reference in the same supercell. Our own code aligns each cell with the perfect one by its far atoms' core levels, and takes out the potential of a charged defect's images, as Kumagai and Oba's point charges (Phys. Rev. B 89, 195205) in the crystal's calculated static permittivity. Bader charges are from critic2, with the smooth valence density summed in the whole density's basins, so they can differ from all-electron ones. The warm-ups start from neutral atoms' density, which in a charged cell draws a harmless warning from VASP's mixer (BRMIX).", "definitions": "A positive shift is to a higher binding energy. It's that between two peaks of one sample, with one Fermi level, in the limit of few defects. A defect that moves the Fermi level also moves all the peaks together, which isn't counted. A charged defect's own potential is counted, with no screening by free carriers or by a nearby defect of the other sign. The initial-state part is from the Kohn–Sham core level in the ground state, and the screening part is the rest, which is negative where the electrons screen the hole better than at the reference. The final state is the one that an SCF with a closed shell reached, and there are no satellites, widths or intensities. Few atoms lie beside a dilute defect, so a shift doesn't show that its peak could be seen. A small v is a vacancy.", "lab_check": "This method missed its lab check, whose mark was a mean miss of 25%. On 36 shifts of a host's atom with one or two known bonds changed, r²SCAN's mean miss was 0.63 eV, or 56% of the measured shifts' mean size (59% in HSE06 and 52% in PBEsol). Of the 34 that were measured at 0.3 eV or more, it gave 33 the right sign and 1 almost no shift, but it gave the smaller shift of Si–H in silicon the wrong sign. All are lines of O, C, Si, Ge or As, so no metal's line was checked, and none was measured at a lone defect in a bulk crystal. They are of the same bond at a surface, at an interface or in a film, where its strain, screening and charge differ. Our shift was too large in 13 of the 14 where our defect was charged (mostly O–H), and too small in 15 of the 22 where it was neutral. On 6 shifts between two forms of a guest, mostly in heavily doped or implanted samples, r²SCAN's mean miss was 2.55 eV (89%), with every sign right. Most of that miss is from two shifts in SiO₂ between forms of opposite charge, which it made about 2.5 times too large.", "known_error": "In our tests in r²SCAN, a cell about twice as large moved 35 shifts at 16 charged defects by a mean 0.02 eV (1.5% of their mean size) and at most 0.08, and 12 shifts at 6 neutral ones by a mean 0.04 eV (6%) and at most 0.15, at a deep defect in silicon. A cutoff of 600 eV with harder PAW files for the light elements moved 20 shifts by a mean 0.01 eV (0.7%). Like atoms' core levels in the perfect cells differ by up to 0.04 eV, and mostly by under 0.01, so a shift of under 0.1 eV means little. Searching 61 defects again, with three times the random moves, found a lower state at 7 of their 183 stable charges (4%).", "lines": [{"line": "Ba 3d", "atom": "Ba1", "which": "the defect's own Ba", "neighbours_in_r²SCAN": "7 O at 2.36 to 2.62 Å and 1 Cu at 3.00 Å", "Bader_charge_in_r²SCAN_e": 1.55, "against": "the line of Ba_Hf(-2) in the same crystal", "shift_eV": {"r²SCAN": 0.3, "HSE06": 0.31, "PBEsol": 0.28}, "agreement_between_methods": "The three methods agree on the sign. They span 0.03 eV, or 10% of their mean size.", "parts_in_r²SCAN_eV": {"initial_state": 0.34, "screening": -0.04}, "alignment_and_images_included_in_r²SCAN_eV": 0.26, "reference_sites_in_r²SCAN": [{"neighbours": "7 O at 2.36 to 2.61 Å", "Bader_charge_e": 1.56}]}, {"line": "Cu 2p", "atom": "Cu2", "which": "the defect's own Cu", "neighbours_in_r²SCAN": "4 O at 1.96 to 2.09 Å and 3 Hf at 2.50 to 2.80 Å", "Bader_charge_in_r²SCAN_e": 0.64, "against": "the line of Cu_Hf(-3) in the same crystal", "shift_eV": {"r²SCAN": 2.62, "HSE06": 2.69, "PBEsol": 2.52}, "agreement_between_methods": "The three methods agree on the sign. They span 0.17 eV, or 7% of their mean size.", "parts_in_r²SCAN_eV": {"initial_state": 2.91, "screening": -0.29}, "alignment_and_images_included_in_r²SCAN_eV": 0.53, "reference_sites_in_r²SCAN": [{"neighbours": "4 O at 1.96 to 2.48 Å", "Bader_charge_e": 0.78}]}, {"line": "O 1s", "atom": "O5", "which": "the O whose bonds the defect changes most, or one of several such, which is on or near a site of its own, 2.0 Å from the nearest part of the defect", "neighbours_in_r²SCAN": "2 Hf at 1.99 to 2.11 Å, 1 Cu at 2.04 Å and 1 Ba at 2.46 Å", "Bader_charge_in_r²SCAN_e": -1.27, "against": "the line of O on the same kind of site in the perfect crystal", "shift_eV": {"r²SCAN": -0.48, "HSE06": -0.51, "PBEsol": -0.41}, "shift_from_the_mean_line_of_all_its_sites_eV": {"r²SCAN": -0.72, "HSE06": -0.77, "PBEsol": -0.65}, "agreement_between_methods": "The three methods agree on the sign. They span 0.10 eV, or 21% of their mean size.", "parts_in_r²SCAN_eV": {"initial_state": -0.33, "screening": -0.15}, "alignment_and_images_included_in_r²SCAN_eV": -0.12, "reference_sites_in_r²SCAN": [{"share": 0.5, "neighbours": "4 Hf at 2.14 to 2.25 Å", "Bader_charge_e": -1.36, "shift_from_the_mean_eV": 0.24}, {"is_this_atom's": true, "share": 0.5, "neighbours": "3 Hf at 2.04 to 2.14 Å", "Bader_charge_e": -1.3, "shift_from_the_mean_eV": -0.24}]}], "structure_in_r²SCAN": {"shape": "One Ba lies on a 7-fold site of Hf, with 7 O at 2.36 to 2.62 Å and 1 Cu at 3.00 Å. One Cu lies between the sites, with 4 O at 1.96 to 2.09 Å and 3 Hf at 2.50 to 2.80 Å. Those two atoms are 3.00 Å apart.", "largest_force_eV_per_Å": 0.02, "triplet_above_the_closed_shell_at_this_structure_and_k_point_eV": 3.7, "nearest_and_most_shifted_atoms": {"columns": "atom, x, y and z (Å from the defect's middle), Bader charge (e), and initial-state shift (eV; Ba 3d, Cu 2p, Hf 4f and O 1s) from its own site in the perfect crystal, or for one of the defect's own atoms from its reference", "rows": ["Ba1 -0.780 1.073 -0.703 +1.55 +0.34", "Cu2 0.780 -1.072 0.703 +0.64 +2.91", "O3 -0.120 0.345 1.713 -1.28 -0.11", "O4 0.433 -2.332 2.226 -1.30 +0.43", "O5 0.414 -0.990 -1.300 -1.27 -0.33", "O6 2.710 -0.320 0.401 -1.35 +0.17", "O7 1.376 1.918 -0.251 -1.29 -0.69", "O8 -1.724 2.591 -2.292 -1.33 -0.62", "Hf9 2.208 -1.835 -1.198 +2.56 -0.45", "O10 -2.162 2.651 0.682 -1.33 -0.56", "O11 -2.081 -0.295 -2.418 -1.35 -0.64", "O12 0.996 -3.386 -0.429 -1.30 -0.18", "Hf13 -1.423 -1.256 2.079 +2.59 -0.24", "O14 -2.596 -0.350 0.535 -1.35 -0.61", "Hf15 1.680 1.395 1.669 +2.59 -0.34", "O16 2.304 -0.159 3.009 -1.36 -0.11", "O17 -3.975 2.754 -2.957 -1.29 -0.50", "O18 3.462 2.450 0.678 -1.34 -0.67"]}, "references": {"Ba_Hf(-2)": "One Ba lies on a 7-fold site of Hf, with 7 O at 2.36 to 2.61 Å.", "Cu_Hf(-3)": "One Cu lies 0.73 Å from a 7-fold site of Hf, with 4 O at 1.96 to 2.48 Å."}, "primitive_cell_Å": ["5.1136 0.0000 -0.0068", "0.0000 5.1816 0.0000", "-0.8647 0.0000 5.2237"], "supercell_matrix": [[-1, 2, -1], [1, 2, 1], [2, -1, -1]], "nearest_image_Å": 12.4}, "run_times": ["r²SCAN relaxation in VASP, with core levels and a triplet's single point, 3 runs (144 to 145 atoms): 1,981 to 3,014 s each on 16 vCPUs (AMD EPYC, Intel Xeon).", "r²SCAN relaxation of the perfect cell in VASP, with core levels (144 atoms): 401 s on 16 vCPUs (AMD EPYC).", "r²SCAN single point in VASP, and its Bader charges in critic2, 4 runs (144 to 145 atoms): 417 to 764 s each on 16 vCPUs (AMD EPYC).", "r²SCAN single points without a core hole and with each, in VASP, from a semilocal warm-up, 4 runs (144 to 145 atoms): 358 to 1,108 s each on 16 vCPUs (AMD EPYC, Intel Xeon).", "HSE06 single point without a core hole, in VASP, from a semilocal warm-up, 4 runs (144 to 145 atoms): 1,545 to 2,278 s each on 16 vCPUs (AMD EPYC, Intel Xeon).", "HSE06 single point with a core hole, in VASP, from a semilocal warm-up, 7 runs (144 to 145 atoms): 1,078 to 2,753 s each on 16 vCPUs (AMD EPYC, Intel Xeon).", "PBEsol single points without a core hole and with each, in VASP, from a semilocal warm-up, 4 runs (144 to 145 atoms): 293 to 844 s each on 16 vCPUs (AMD EPYC, Intel Xeon).", "PBEsol single point without a core hole, in VASP, from a semilocal warm-up (144 atoms): 178 s on 16 vCPUs (AMD EPYC)."]}